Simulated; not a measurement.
{"formula": "Cs3RbAg2P2", "space_group": "Pm", "property": "spin–orbit splittings at the band edges", "method": {"name": "r²SCAN with spin–orbit coupling", "program": "dft", "known_error": "In our tests on 11 semiconductors with no atom heavier than tellurium, r²SCAN's split-off energies were typically 5% under the measured ones (in Carrier and Wei, arXiv:cond-mat/0403409), while its gaps are usually too narrow, and its spin splittings have had only one test against measurement (Sakano et al., arXiv:1205.3005)."}, "notes": ["The bands, and so the gap, were made self-consistent with spin–orbit coupling, with no atom moved.", "Coordinates of k are in the reciprocal axes of the conventional cell.", "The remaining notes are on the crystal's structure and ground state.", "The gap in r²SCAN+rVV10 is typically 20 to 30% too narrow, by our tests."], "values": {"r²SCAN_gap_without_the_coupling_eV": 1.19, "r²SCAN_gap_with_the_coupling_eV": 1.19, "valence_top_at": "Γ", "conduction_bottom_at": "zone-boundary point k = (0, 0, 0.5)", "valence_spin_splitting_meV": 0, "valence_spin_splitting_coefficient_α_eV_Å": "under 0.05", "conduction_spin_splitting_meV": 0, "conduction_spin_splitting_coefficient_α_eV_Å": "under 0.05"}, "structure": {"cell": {"a": 6.559, "b": 6.195, "c": 6.805, "beta": 107.27}, "sites": [["Cs", "1a", 0, 0, 0], ["Cs", "1a", 0.3512, 0, 0.6648], ["Cs", "1b", 0.0769, 0.5, 0.3678], ["Rb", "1b", 0.7322, 0.5, 0.6996], ["Ag", "2c", 0.5405, 0.2493, 0.1881], ["P", "1a", 0.7745, 0, 0.4308], ["P", "1b", 0.316, 0.5, 0.9397]], "relaxed_in": "r²SCAN+rVV10", "starting_structure": "a calculated one from the Open Quantum Materials Database"}, "ground_state": {"method": "r²SCAN+rVV10", "program": "dft", "energy_above_hull_meV_per_atom": 5, "magnetic_order": "none"}, "notes_on_the_results": {"notes": ["Without the coupling, neither edge is a threefold level that lies clear of the other bands, so no split-off energy is given.", "Spins at the valence edge: the band's two branches lie within 1 meV of each other. Near Γ they have no splitting that is linear in k, or one with a coefficient under 0.05 eV Å. The fit gives about 0.034, which is too small to be resolved here.", "Spins at the conduction edge: the band's two branches lie within 1 meV of each other. Near the zone-boundary point k = (0, 0, 0.5) they have no splitting that is linear in k, or one with a coefficient under 0.05 eV Å. The fit gives about 0.041, which is too small to be resolved here."]}, "run_times": {"this_property": ["r²SCAN single point, 2 runs (8 atoms): 16 s (36 k-points) and 40 s (150 k-points) on 4 vCPUs (Intel Xeon).", "r²SCAN single point with band energies, 2 runs (8 atoms, 36 k-points): 23 s (bands at 20 k-points) and 46 s (bands at 85 k-points) on 4 vCPUs (Intel Xeon).", "r²SCAN+SOC single point with band energies (8 atoms, 36 k-points, with a search for the band edges over many further k-points): 46 s on 16 vCPUs (Intel Xeon).", "Together these used 21 vCPU-minutes."]}}